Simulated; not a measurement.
{"formula": "PaAsS4", "space_group": "C2", "property": "relaxed structure and formation energy", "method": {"name": "r²SCAN+rVV10", "program": "dft", "known_error": "On compounds of Pa to Cm in our tests, with or without rVV10, it missed over 50 measured formation enthalpies by 0.07 to 0.08 eV per atom and 147 volumes by 2.2% on average. Its competing phases and elements may have used any of our builds. Put on one zero, their energies agreed within 0.13 meV per atom in nine of ten, but about one magnetic run in fifty ended in another state."}, "notes": ["A learned potential took the relaxation's first steps, and DFT finished it. No distortion of lower symmetry was looked for, except any that an order of spins or orbitals brings, so the crystal may be unstable against one.", "The values with spin–orbit coupling rest on a further run, with no atom moved. All the others leave it out. With Pa to Cm we haven't tested the coupling's effect on the formation energy against measurement, and it can differ much between functionals and between programs.", "The hull is built from a list of measured and predicted phases of these elements, in the same method. Most of those were relaxed by a learned potential and then loosely by DFT, which in a few left the potential's cell as it was.", "In our tests the cohesive energies of Th to Cm missed by up to 1 eV per atom.", "A label such as S1 counts that element's sites, in the structure's order.", "Our list of phases has no other structure of this formula, so none was compared.", "Few compounds of Pa have been made, so a missing competing phase is likelier than usual.", "Protactinium has no stable isotope, so this crystal is radioactive.", "The gap in r²SCAN+rVV10 is typically 20 to 30% too narrow, by our tests.", "With spin–orbit coupling a gap in r²SCAN+rVV10 is usually too narrow, so it needn't be nearer the real one than the gap without."], "values": {"formation_energy_eV_per_atom": -1.026, "energy_above_hull_meV_per_atom": 81, "cohesive_energy_eV_per_atom": 4.73, "band_gap_eV": 1.41, "gap_is_direct": false, "least_direct_gap_eV": 1.56, "density_g_per_cm3": 4.75, "volume_Å3_per_atom": 25.29, "magnetic_order": "none", "formation_energy_with_spin_orbit_eV_per_atom": -1.037, "band_gap_with_spin_orbit_eV": 1.27, "least_direct_gap_with_spin_orbit_eV": 1.33, "dimensions_of_bonding": 2, "is_polar": true, "nearest_neighbours_Å": {"As–S": 2.29, "Pa–S": 2.62}, "neighbours": {"Pa": "6 S (2 at 2.62, 2 at 2.63 and 2 at 2.71 Å) [PaS₆ octahedron, angles 81 to 98°]", "As": "4 S (2 at 2.29 and 2 at 2.61 Å, the nearest two 101° apart)", "S1": "1 As at 2.61 Å and 2 Pa at 2.63 and 2.71 Å", "S2": "1 As at 2.29 Å and 1 Pa at 2.62 Å"}, "lowest_mixture_of_other_formulas": [{"formula": "Pa2S5", "space_group": "C2/c", "share_of_atoms": 0.583, "formation_energy_eV_per_atom": -1.776, "structure_is_from": "Alexandria"}, {"formula": "As2S3", "space_group": "P2_1/c", "share_of_atoms": 0.417, "formation_energy_eV_per_atom": -0.172, "structure_is_from": "the Materials Project"}], "energy_above_that_mixture_meV_per_atom": 81}, "structure": {"cell": {"a": 13.15, "b": 4.02, "c": 6.603, "beta": 119.61}, "sites": [["Pa", "2a", 0, 0, 0], ["As", "2b", 0, 0.6072, 0.5], ["S", "4c", 0.1193, 0.5132, 0.9502], ["S", "4c", 0.1223, 0.9706, 0.4562]], "relaxed_in": "r²SCAN+rVV10", "before_relaxation": {"source": "a calculated one from the Alexandria database", "space_group": "C2", "cell": {"a": 14.437, "b": 4.048, "c": 6.653, "beta": 116.31}, "sites": [["Pa", "2a", 0, 0, 0], ["As", "2b", 0, 0.6035, 0.5], ["S", "4c", 0.1052, 0.5131, 0.9346], ["S", "4c", 0.1077, 0.9749, 0.4377]]}}, "notes_on_the_results": {"notes": ["Through its 6 S, Pa shares edges with 2 Pa and 2 As, and corners with 2 As. Through its 4 S, As shares edges with 2 Pa, and corners with 2 Pa.", "The strongest bonds, judged by their lengths, form layers, and the shortest contact between those is S–S at 3.70 Å.", "The formation energy is relative to tetragonal Pa, grey As and orthorhombic S₈.", "No moments survive from a start with parallel spins.", "The band gap is indirect, from a point near k = (0, 0.37, 0) to the zone-boundary point k = (0.5, 0.5, −0.5). The least direct gap lies at the zone-boundary point k = (0.5, 0.5, 0). Here k is in the reciprocal axes of the conventional cell."]}, "run_times": {"relaxation_and_ground_state": ["The learned potential PET-MAD, first guess at the structure, which DFT may not use (6 atoms): 12 s on 4 vCPUs (AMD EPYC).", "r²SCAN+rVV10 single point, 2 runs (6 atoms): 4 s (45 k-points) and 8 s (60 k-points, spin-polarised) on 4 vCPUs (AMD EPYC).", "r²SCAN+rVV10 relaxation, 2 runs (6 atoms, 60 k-points): 9 s (2 steps) and 21 s (10 steps) on 4 vCPUs (Intel Xeon).", "r²SCAN+rVV10 relaxation (6 atoms, 240 k-points, 5 steps): 21 s on 16 vCPUs (Intel Xeon).", "r²SCAN+rVV10 single point with band energies, 2 runs (6 atoms, 60 k-points): 6 s (bands at 38 k-points) and 9 s (bands at 111 k-points) on 4 vCPUs (AMD EPYC).", "r²SCAN+rVV10+SOC single point with band energies, 2 runs (6 atoms, 45 k-points): 7 s (with a search for the band edges over many further k-points) and 12 s (bands at 13 k-points) on 16 vCPUs (Intel Xeon).", "Together these used 15 vCPU-minutes."]}}